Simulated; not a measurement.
{"material": "amorphous Ga₅₀Ta₅₀ oxide", "family": "optical oxide films and glasses", "design": {"base": "Ta", "second": "Ga", "second_percent": 50, "third": null, "third_percent": 0, "fourth": null, "fourth_percent": 0}, "nominal_atomic_percent": {"Ga": 16.67, "O": 66.67, "Ta": 16.67}, "method": "One cell of this glass, which learned potentials quenched from the melt and DFT then relaxed. One cell's values scatter about the glass's. Springs kept the hot anions from pairing. So fast a quench leaves more disorder than a real glass has, and the composition may really crystallise or unmix. VASP then calculated the cells in r²SCAN+rVV10 at one k-point, without spin. A cell counts as relaxed if no force is over 0.15 eV/Å. A learned potential proposes how the ions follow a strain or a field, and directions in which it slides are pinned. That can leave one cell's modulus a fifth too high. The moduli are Voigt's averages, an upper bound. Neighbours are counted within 1.32 times the cation's usual distance to its three nearest anions, and their means are over the cations. The mean bond length averages each kind of bond's median. The formation energy is from the elements' crystals and molecules, whose runs had their own cutoff and k-meshes, with no correction. The electrons' responses are plain r²SCAN's. The spectrum is of independent electrons on a finer mesh, with the empty bands raised by HSE06's shift. Tauc's line is fitted where α is 30,000 to 200,000 per cm, and no gap is given where it ends well below the cells' lowest transitions. The index is at 633 nm, from ε∞ in a finite field, with that spectrum's dispersion.", "check_against_measurements": {"summary": "Against measurements on dense films and bulk glasses of oxides and oxynitrides, this method's mean error, and its root-mean-square error in a change, were: density 1% low and 5% (45 cases); Young's modulus 18% low and 21% (29 cases); index 1% high and 3% (34 cases); dielectric constant κ 3% low and 37% (76 cases); Tauc gap 13% low and 23% (31 cases, and 1 with no value). Over amorphous materials of all sorts, they were 1% high and 2% for 50 bond lengths, and 1% high and 13% for 53 coordination numbers. No formation energy or thermal conductivity was compared.", "properties": {"density": {"bar": "met", "least_change_taken_as_resolved": "12%"}, "Young's modulus": {"bar": "missed, with an error in a change of 21% (23% among films), against a bar of 11% and 64% for predicting no change", "least_change_taken_as_resolved": "26%"}, "refractive index": {"bar": "missed, with an error in a change of 4.1% among films, against a bar of 3.5% and 19% for predicting no change", "least_change_taken_as_resolved": "7%"}, "dielectric constant κ": {"bar": "missed, with an error in a change of 37% (45% among films), against a bar of 15% and 90% for predicting no change", "least_change_taken_as_resolved": "57%"}, "Tauc gap": {"bar": "missed, with an error in a change of 23%, against a bar of 9% and 39% for predicting no change", "least_change_taken_as_resolved": "26%"}, "mean bond length": {"bar": "missed, with an error in a change of 2.7% among films, against a bar of 2% and 22% for predicting no change", "least_change_taken_as_resolved": "4%"}, "mean coordination number": {"bar": "missed, with an error in a change of 13% (15% among films), against a bar of 10% and 69% for predicting no change", "least_change_taken_as_resolved": "17%"}}}, "atoms_in_the_cell": {"Ga": 17, "O": 68, "Ta": 17}, "density_g_per_cm3": 6.685, "youngs_modulus_gpa": 93.072, "mean_coordination": 5.118, "mean_bond_length_angstrom": 1.924, "formation_energy_ev_per_atom": -2.595, "static_dielectric_constant": 14.071, "refractive_index": 1.991, "tauc_gap_ev": 4.985, "bulk_modulus_gpa": 89.003, "shear_modulus_gpa": 35.102, "electronic_dielectric_constant": 3.832, "hse06_gap_between_levels_at_gamma_ev": 4.703, "failures": [], "structure_from_the_learned_potential": {"cubic_cell_side_angstrom": 11.11, "positions_angstrom": {"Ga": [[1.167, 6.536, 0.984], [2.947, 8.559, 6.099], [6.837, 8.92, 0.259], [3.752, 5.556, 7.28], [4.601, 3.047, 5.064], [6.253, 6.317, 9.327], [9.521, 10.691, 10.008], [1.599, 1.764, 5.712], [8.172, 10.524, 7.049], [7.981, 8.694, 4.307], [10.096, 1.439, 2.309], [8.62, 7.953, 8.974], [7.745, 4.274, 0.429], [0.789, 1.126, 10.774], [1.173, 10.853, 8.284], [10.825, 3.804, 0.241], [6.287, 3.589, 7.692]], "O": [[10.87, 10.534, 0.335], [4.156, 9.269, 9.104], [2.696, 3.396, 3.112], [3.701, 0.648, 2.582], [8.502, 8.992, 2.627], [8.708, 9.312, 0.156], [5.244, 0.003, 4.937], [1.581, 1.559, 7.511], [9.309, 4.537, 10.748], [7.998, 2.942, 4.704], [5.881, 7.7, 1.231], [4.523, 1.435, 0.146], [6.561, 2.887, 9.317], [10.145, 7.156, 6.993], [5.88, 10.501, 11.1], [1.377, 6.836, 10.267], [10.562, 10.835, 2.884], [3.431, 1.641, 5.366], [6.379, 10.233, 7.1], [5.563, 2.295, 6.574], [10.887, 0.555, 9.219], [6.268, 8.134, 4.496], [4.364, 4.796, 5.506], [4.56, 6.731, 10.162], [6.428, 5.4, 10.977], [3.394, 10.326, 6.724], [6.84, 2.597, 0.816], [1.495, 0.283, 4.573], [2.305, 0.367, 9.803], [8.298, 1.305, 2.562], [10.993, 8.713, 4.297], [6.926, 5.644, 5.284], [4.88, 6.002, 3.001], [8.006, 4.045, 7.067], [7.818, 6.569, 7.981], [1.478, 8.978, 8.789], [0.596, 5.318, 8.122], [0.03, 7.835, 1.593], [10.252, 1.296, 5.236], [4.178, 7.174, 6.097], [7.853, 4.408, 2.299], [2.804, 6.916, 8.238], [4.247, 4.185, 1.018], [1.218, 3.506, 5.353], [0.699, 4.832, 1.481], [8.085, 0.701, 10.194], [0.897, 5.976, 3.956], [8.967, 9.696, 8.45], [5.47, 5.231, 8.021], [3.037, 6.842, 0.993], [2.033, 1.998, 0.888], [10.251, 7.493, 9.529], [8.277, 1.234, 7.159], [10.496, 2.009, 0.625], [3.122, 9.158, 4.328], [10.511, 3.056, 7.383], [1.319, 7.622, 6.309], [3.077, 9.35, 0.231], [8.946, 7.208, 4.87], [8.824, 10.02, 5.378], [2.89, 4.001, 7.768], [0.892, 3.19, 9.971], [0.298, 10.285, 6.676], [6.967, 7.983, 9.771], [5.375, 2.746, 3.376], [10.042, 5.079, 5.545], [10.771, 2.932, 3.147], [5.061, 0.688, 8.847]], "Ta": [[0.588, 7.22, 8.362], [8.517, 5.829, 6.338], [6.434, 1.435, 10.448], [3.636, 2.444, 1.582], [3.983, 10.672, 10.344], [10.957, 7.025, 5.156], [10.067, 9.335, 1.624], [3.506, 10.988, 4.237], [9.155, 2.534, 6.241], [7.274, 2.796, 2.992], [5.371, 6.511, 4.716], [4.83, 6.115, 1.045], [1.125, 3.496, 8.156], [1.034, 4.08, 3.556], [10.799, 10.543, 4.975], [3.044, 7.866, 10.011], [4.997, 0.299, 6.921]]}}, "structure_relaxed_by_dft": {"cubic_cell_side_angstrom": 10.994, "positions_angstrom": {"Ga": [[1.126, 6.316, 0.898], [2.91, 8.433, 6.258], [6.996, 8.871, 0.629], [3.718, 5.534, 7.208], [4.249, 3.06, 4.909], [6.2, 6.382, 9.264], [9.352, 10.741, 9.596], [1.339, 1.658, 5.604], [7.861, 10.396, 6.781], [7.859, 8.592, 3.951], [9.881, 1.395, 2.298], [8.551, 7.963, 8.881], [7.742, 4.367, 0.506], [1.015, 0.82, 10.865], [1.394, 10.686, 8.172], [10.786, 3.563, 0.245], [6.119, 3.617, 7.557]], "O": [[0.592, 10.19, 0.753], [4.233, 9.114, 9.05], [2.755, 3.275, 3.265], [3.681, 0.511, 2.502], [8.224, 8.874, 2.183], [9.054, 9.547, 0.009], [5.103, 10.988, 4.941], [1.532, 1.518, 7.424], [9.332, 4.48, 10.725], [7.909, 2.95, 4.682], [5.718, 7.674, 1.3], [4.562, 1.43, 0.195], [6.404, 3.04, 9.231], [9.952, 7.086, 6.865], [6.04, 10.43, 0.073], [1.391, 6.59, 10.056], [10.207, 10.684, 2.911], [3.249, 1.533, 5.343], [6.11, 10.08, 7.016], [5.344, 2.333, 6.472], [0.008, 0.351, 9.298], [6.148, 8.091, 4.241], [4.172, 4.813, 5.423], [4.478, 6.666, 10.024], [6.371, 5.404, 10.902], [3.16, 10.268, 6.865], [6.831, 2.682, 0.836], [1.392, 0.191, 4.398], [2.506, 0.347, 9.711], [8.089, 1.295, 2.573], [10.841, 8.588, 4.112], [6.759, 5.595, 5.19], [4.677, 5.877, 2.953], [7.891, 4.076, 7.026], [7.607, 6.715, 7.834], [1.51, 8.85, 8.812], [0.593, 5.239, 7.866], [10.917, 7.52, 1.528], [10.241, 1.297, 5.299], [4.279, 7.206, 6.105], [7.746, 4.493, 2.38], [2.759, 6.959, 8.019], [4.169, 4.132, 1.0], [1.151, 3.474, 5.364], [0.781, 4.614, 1.497], [8.072, 0.961, 9.872], [0.907, 5.877, 3.889], [8.778, 9.658, 8.174], [5.422, 5.278, 7.932], [2.945, 6.798, 0.94], [2.033, 1.996, 0.971], [10.164, 7.422, 9.404], [8.06, 1.218, 7.001], [10.423, 1.759, 0.592], [3.076, 8.975, 4.423], [10.327, 2.982, 7.477], [1.223, 7.543, 6.202], [3.172, 9.248, 0.301], [8.794, 7.142, 4.687], [8.633, 9.903, 5.155], [2.937, 3.947, 7.749], [1.005, 3.219, 9.876], [0.288, 10.112, 6.62], [7.114, 7.9, 10.004], [5.241, 2.69, 3.312], [9.866, 5.021, 5.456], [10.645, 2.838, 3.136], [5.111, 0.727, 8.79]], "Ta": [[0.579, 7.082, 8.205], [8.333, 5.835, 6.245], [6.409, 1.566, 10.313], [3.681, 2.412, 1.614], [4.168, 10.505, 10.306], [10.786, 6.901, 5.042], [10.22, 9.237, 1.512], [3.387, 10.804, 4.164], [9.042, 2.548, 6.228], [7.14, 2.84, 2.986], [5.235, 6.511, 4.614], [4.765, 6.085, 1.023], [1.174, 3.407, 8.068], [1.033, 3.993, 3.523], [10.626, 10.347, 4.921], [2.955, 7.829, 9.965], [4.799, 0.385, 6.866]]}}, "run_times": ["melt and quench on the learned potential PET-MAD-S 1.6 (with VASP's single points, to correct its pressure), 6 runs (102 atoms): 1,919 to 5,560 s each on 16 vCPUs (AMD EPYC, Intel Xeon).", "r²SCAN+rVV10 relaxation in VASP, 6 runs (102 atoms): 874 to 6,448 s each on 16 vCPUs (AMD EPYC).", "r²SCAN response to a field in VASP, 4 runs (102 atoms): 1,883 to 3,281 s each on 16 vCPUs (AMD EPYC, Intel Xeon).", "r²SCAN+rVV10 force constants in VASP, 4 runs (102 atoms): 1,304 to 1,575 s each on 16 vCPUs (AMD EPYC).", "r²SCAN+rVV10 elastic constants in VASP, 6 runs (102 atoms): 1,629 to 7,271 s each on 16 vCPUs (AMD EPYC, Intel Xeon).", "HSE06 levels in VASP, 4 runs (102 atoms): 290 to 592 s each on 16 vCPUs (AMD EPYC, Intel Xeon).", "r²SCAN optical spectrum in VASP, 4 runs (102 atoms): 1,300 to 3,139 s each on 16 vCPUs (AMD EPYC)."]}